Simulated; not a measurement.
{"formula": "RbPaBi2", "space_group": "R-3m", "property": "orbital make-up of the electronic states", "method": {"name": "r²SCAN+rVV10, with Löwdin's projections of the states", "program": "our DFT code", "known_error": "In our tests on 61 crystals, our DFT code and VASP agreed within 0.05 eV on a centre and 1 point on a share nine times in ten, but another choice of orbitals often changes a share by 10 to 60% of itself, and typically moves a centre by 0.1 eV, or by 0.3 for an early metal's d and 0.7 for a metal's p."}, "notes": ["Our DFT code projects the states on free atoms' orbitals, made orthogonal by Löwdin's method, and our own script averages over energy, so counts and shares are approximate.", "A shell's centre is the mean energy of the middle 80% of its filled states, over all its element's atoms, and its marks are the means around their 10% and 90% points. Its count includes its share of the bonds, so a formally empty shell has one too.", "Energies are from the valence-band top, and states are counted down to −12 eV, or −17 for Rb 4p, Pa 6d, Bi 6s and Bi 6p. A shell may have gaps between its marks, so its centre is a mean and needn't be a level. Weight in a distant band can pull a mark far out, and the centre too.", "In reality the 5f states of Pa are much changed by spin–orbit coupling and by correlation, which are left out, so their figures are only a rough guide.", "The shares of the highest filled and the lowest empty state are means over any states that are degenerate with them. Those within 0.3 eV can differ, since a flatter band nearby can outweigh that state.", "The rest of the states lies in shells that aren't named, such as most elements' outer s, or in no orbital, as between the atoms. Most metals' empty p shells aren't projected on, so their neighbours' counts and shares take in part of that weight.", "The d shell of Pa is wide enough to take in part of the neighbours' states, so its weight in the filled states can be too high.", "These states are calculated without spin–orbit coupling, which would split Bi 6p and Rb 4p, and could mix or swap the make-up of the band edges.", "The remaining notes are on the crystal's structure and ground state.", "Few compounds of Pa have been made, so a missing competing phase is likelier than usual.", "The ground state's two gaps alone don't show whether spin–orbit coupling has inverted the bands.", "Without spin–orbit coupling, the gap in r²SCAN+rVV10 of a compound of Pb, Bi or Po can be far wider than the real one, as it is in PbTe and Bi₂Te₃.", "With spin–orbit coupling a gap in r²SCAN+rVV10 is usually too narrow, unless the bands are inverted, so it needn't be nearer the real one than the gap without."], "structure": {"cell": {"a": 4.614, "c": 25.447}, "sites": [["Rb", "3a", 0, 0, 0], ["Pa", "3b", 0, 0, 0.5], ["Bi", "6c", 0, 0, 0.2309]], "relaxed_in": "r²SCAN+rVV10", "starting_structure": "a calculated one from the Alexandria database"}, "values": {"filled_shells": {"Rb 4p": {"electrons_per_atom": 6.0, "centre_eV": -11.52, "lower_mark_eV": -11.7, "upper_mark_eV": -11.3}, "Pa 6d": {"electrons_per_atom": 2.8, "centre_eV": null, "lower_mark_eV": null, "upper_mark_eV": -0.7}, "Pa 5f": {"electrons_per_atom": 1.6, "centre_eV": -0.4, "lower_mark_eV": -1.4, "upper_mark_eV": -0.1}, "Bi 6s": {"electrons_per_atom": 1.6, "centre_eV": -9.71, "lower_mark_eV": -10.2, "upper_mark_eV": -8.8}, "Bi 6p": {"electrons_per_atom": 3.6, "centre_eV": -1.19, "lower_mark_eV": -2.4, "upper_mark_eV": -0.2}}, "shares_within_0.3_eV_of_the_valence_band_top_percent": {"Bi 6p": 54, "Pa 5f": 39, "Pa 6d": 4, "the rest": 3}, "shares_within_0.3_eV_of_the_conduction_band_bottom_percent": {"Pa 5f": 95, "Pa 6d": 3, "Bi 6p": 1, "the rest": 1}, "shares_of_the_highest_filled_state_percent": {"Bi 6p": 50, "Pa 5f": 48, "the rest": 2}, "shares_of_the_lowest_empty_state_percent": {"Pa 5f": 98, "the rest": 2}}, "ground_state": {"method": "r²SCAN+rVV10", "program": "our DFT code", "energy_above_hull_meV_per_atom": 3, "magnetic_order": "none"}, "notes_on_the_results": {"notes": ["Part of Pa 6d lies far down, among the s bands, which pull its lower mark down to −8.7 eV, and can pull its centre too, which comes out at −2.08 eV, so neither is given as a value.", "The highest energy at which Rb 4p holds most of the states is −11.39 eV, and the next band begins 0.75 eV above that."]}, "run_times": {"this_property": ["Our DFT code, r²SCAN+rVV10 single point with density of states (4 atoms, 8×8×8 k-mesh, 14×14×14 k-mesh for the density of states): 24 s on 16 vCPUs (Intel Xeon)."]}}